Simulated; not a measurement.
{"material": "amorphous LaNbO₄ on GaN", "family": "amorphous insulators on GaN and silicon carbide", "design": {"channel": "GaN", "host": "Nb", "guest": "La", "share": 0.5, "nitrogen": 0}, "what": "one periodic stack of amorphous LaNbO₄ and GaN(0001), with two interfaces", "formula": "Ga120La17Nb17H18N120O77", "method": "Quenched from the melt with the learned potential PET-MAD, and partly relaxed in r²SCAN with the channel's inner planes held. The barriers use this stack's line-up, HSE06 edges for the channel, and dielectric-dependent PBE0 edges for the vibrating glass. The channel is two mirrored halves, whose backs are capped with hydrogen and face each other across a gap.", "check_against_measurements": {"summary": "Barriers for holes were compared with 18 photoemission values from three groups, mostly of simple oxides on GaN. A change of insulator within one group's values was 0.63 eV off, against 1.03 eV for predicting no change, but among the metal oxides alone it was hardly better than predicting no change. Barriers for electrons failed the same check (1.6 eV off, no better than no change), and oxynitrides, the interface's own dipole and the other properties are unchecked.", "properties": {"barrier for holes": {"bar": "missed, with an error in a change of 0.63 eV, where 0.5 was allowed and predicting no change gives 1.03", "least_change_taken_as_resolved": "0.65 eV"}}, "failed": {"barrier for electrons": "an error in a change of 1.63 eV, against a bar of 0.50 and 1.60 for predicting no change"}}, "known_limit": "Against 12 measured cases on GaN and SiC, ten of this method's conduction edges were within about 0.8 eV, as often high as low. MgO's was about 3 eV too low, and that of an oxide of Al and Ti 1.5 eV too high. So a change in the barrier for electrons between insulators was no better than predicting none.", "caveats": ["By our own rule, a cell is partly crystallised if its cations' strongest Bragg peak is over half a perfect crystal's. Glassy ones have 0.15 to 0.4 of it, and some lie between.", "The hybrid's gaps of these glasses can miss those of real films by about 2 eV either way. Silica's is 9.9 eV against a measured 8.9 (Afanas'ev and Stesmans, 2000), and MgO's barriers on GaN are 2.3 eV for holes and 0.1 for electrons, against a measured 1.2 and 2.8 (Supardan and colleagues, 2019)."], "against_photoemission": "This very pair wasn't compared. In the check's La₂O₃ on GaN, the barrier for holes is 0.97 eV below one group's measured value. This design may miss by another amount.", "quench_ps": 13.8, "partly_crystallised": false, "strongest_bragg_peak_of_the_cations": 0.257, "barriers_ev": {"electrons": 1.163, "holes": 1.043}, "r2scan_gap_at_one_k_point_ev": 2.024, "largest_force_left_ev_angstrom": 0.273, "structure_from_learned_potential": {"lattice_angstrom": [[9.567, 5.524, 0.0], [-9.567, 5.524, 0.0], [0.0, 0.0, 48.443]], "sites_fractional": [["Ga", 0.9997, 0.4971, 0.576], ["Ga", 0.1627, 0.829, 0.5781], ["Ga", 0.998, 0.0073, 0.5805], ["Ga", 0.1687, 0.3345, 0.5783], ["Ga", 0.3294, 0.6672, 0.5773], ["Ga", 0.3272, 0.1621, 0.5794], ["Ga", 0.5035, 0.4988, 0.5779], ["Ga", 0.6601, 0.8334, 0.5818], ["Ga", 0.4906, 0.9966, 0.579], ["Ga", 0.6625, 0.3332, 0.581], ["Ga", 0.8285, 0.667, 0.5725], ["Ga", 0.8317, 0.1677, 0.5803], ["N", 0.1624, 0.6649, 0.5641], ["N", 0.3265, 0.9972, 0.5653], ["N", 0.1656, 0.1666, 0.5652], ["N", 0.3357, 0.502, 0.5656], ["N", 0.4962, 0.834, 0.5658], ["N", 0.4964, 0.3264, 0.5663], ["N", 0.6659, 0.6725, 0.5648], ["N", 0.8279, 0.9993, 0.5673], ["N", 0.6621, 0.1657, 0.5674], ["N", 0.8296, 0.499, 0.566], ["N", 0.9972, 0.8367, 0.5671], ["N", 0.999, 0.3292, 0.5653], ["Ga", 0.1669, 0.6669, 0.5245], ["Ga", 0.3332, 0.0003, 0.5253], ["Ga", 0.1669, 0.1666, 0.5254], ["Ga", 0.3335, 0.5001, 0.5254], ["Ga", 0.5001, 0.8338, 0.5257], ["Ga", 0.4994, 0.3316, 0.5258], ["Ga", 0.665, 0.6681, 0.5247], ["Ga", 0.8322, 0.9996, 0.5265], ["Ga", 0.6661, 0.1664, 0.5264], ["Ga", 0.8322, 0.4982, 0.5248], ["Ga", 0.0014, 0.8359, 0.5253], ["Ga", 0.9999, 0.3314, 0.5252], ["N", 0.0, 0.5, 0.5124], ["N", 0.1667, 0.8333, 0.5124], ["N", 0.0, 0.0, 0.5124], ["N", 0.1667, 0.3333, 0.5124], ["N", 0.3333, 0.6667, 0.5124], ["N", 0.3333, 0.1667, 0.5124], ["N", 0.5, 0.5, 0.5124], ["N", 0.6667, 0.8333, 0.5124], ["N", 0.5, 0.0, 0.5124], ["N", 0.6667, 0.3333, 0.5124], ["N", 0.8333, 0.6667, 0.5124], ["N", 0.8333, 0.1667, 0.5124], ["Ga", 0.0, 0.5, 0.472], ["Ga", 0.1667, 0.8333, 0.472], ["Ga", 0.0, 0.0, 0.472], ["Ga", 0.1667, 0.3333, 0.472], ["Ga", 0.3333, 0.6667, 0.472], ["Ga", 0.3333, 0.1667, 0.472], ["Ga", 0.5, 0.5, 0.472], ["Ga", 0.6667, 0.8333, 0.472], ["Ga", 0.5, 0.0, 0.472], ["Ga", 0.6667, 0.3333, 0.472], ["Ga", 0.8333, 0.6667, 0.472], ["Ga", 0.8333, 0.1667, 0.472], ["N", 0.1667, 0.6667, 0.4587], ["N", 0.3333, 1.0, 0.4587], ["N", 0.1667, 0.1667, 0.4587], ["N", 0.3333, 0.5, 0.4587], ["N", 0.5, 0.8333, 0.4587], ["N", 0.5, 0.3333, 0.4587], ["N", 0.6667, 0.6667, 0.4587], ["N", 0.8333, 1.0, 0.4587], ["N", 0.6667, 0.1667, 0.4587], ["N", 0.8333, 0.5, 0.4587], ["N", 0.0, 0.8333, 0.4587], ["N", 1.0, 0.3333, 0.4587], ["Ga", 0.1667, 0.6667, 0.4183], ["Ga", 0.3333, 1.0, 0.4183], ["Ga", 0.1667, 0.1667, 0.4183], ["Ga", 0.3333, 0.5, 0.4183], ["Ga", 0.5, 0.8333, 0.4183], ["Ga", 0.5, 0.3333, 0.4183], ["Ga", 0.6667, 0.6667, 0.4183], ["Ga", 0.8333, 1.0, 0.4183], ["Ga", 0.6667, 0.1667, 0.4183], ["Ga", 0.8333, 0.5, 0.4183], ["Ga", 0.0, 0.8333, 0.4183], ["Ga", 1.0, 0.3333, 0.4183], ["N", 0.0, 0.5, 0.4051], ["N", 0.1667, 0.8333, 0.4051], ["N", 0.0, 0.0, 0.4051], ["N", 0.1667, 0.3333, 0.4051], ["N", 0.3333, 0.6667, 0.4051], ["N", 0.3333, 0.1667, 0.4051], ["N", 0.5, 0.5, 0.4051], ["N", 0.6667, 0.8333, 0.4051], ["N", 0.5, 0.0, 0.4051], ["N", 0.6667, 0.3333, 0.4051], ["N", 0.8333, 0.6667, 0.4051], ["N", 0.8333, 0.1667, 0.4051], ["Ga", 0.0, 0.5, 0.3647], ["Ga", 0.1667, 0.8333, 0.3647], ["Ga", 0.0, 0.0, 0.3647], ["Ga", 0.1667, 0.3333, 0.3647], ["Ga", 0.3333, 0.6667, 0.3647], ["Ga", 0.3333, 0.1667, 0.3647], ["Ga", 0.5, 0.5, 0.3647], ["Ga", 0.6667, 0.8333, 0.3647], ["Ga", 0.5, 0.0, 0.3647], ["Ga", 0.6667, 0.3333, 0.3647], ["Ga", 0.8333, 0.6667, 0.3647], ["Ga", 0.8333, 0.1667, 0.3647], ["N", 0.1667, 0.6667, 0.3515], ["N", 0.3333, 1.0, 0.3515], ["N", 0.1667, 0.1667, 0.3515], ["N", 0.3333, 0.5, 0.3515], ["N", 0.5, 0.8333, 0.3515], ["N", 0.5, 0.3333, 0.3515], ["N", 0.6667, 0.6667, 0.3515], ["N", 0.8333, 1.0, 0.3515], ["N", 0.6667, 0.1667, 0.3515], ["N", 0.8333, 0.5, 0.3515], ["N", 0.0, 0.8333, 0.3515], ["N", 1.0, 0.3333, 0.3515], ["H", 0.3333, 1.0, 0.3305], ["H", 0.1667, 0.1667, 0.3305], ["H", 0.3333, 0.5, 0.3305], ["H", 0.5, 0.8333, 0.3305], ["H", 0.6667, 0.6667, 0.3305], ["H", 0.6667, 0.1667, 0.3305], ["H", 0.8333, 0.5, 0.3305], ["H", 0.0, 0.8333, 0.3305], ["H", 1.0, 0.3333, 0.3305], ["Ga", 0.9944, 0.4904, 0.9992], ["Ga", 0.1698, 0.8375, 0.0042], ["Ga", 0.005, 0.0008, 0.9997], ["Ga", 0.1717, 0.335, 0.9982], ["Ga", 0.334, 0.6666, 0.9997], ["Ga", 0.3377, 0.1665, 0.0004], ["Ga", 0.5043, 0.499, 0.0003], ["Ga", 0.6726, 0.8323, 0.999], ["Ga", 0.5016, 0.9972, 0.0002], ["Ga", 0.6694, 0.3292, 0.0024], ["Ga", 0.8356, 0.665, 0.0], ["Ga", 0.8357, 0.1661, 0.0009], ["N", 0.1644, 0.6634, 0.0128], ["N", 0.3405, 0.0024, 0.0146], ["N", 0.1703, 0.1678, 0.0126], ["N", 0.3368, 0.5006, 0.0127], ["N", 0.5043, 0.8317, 0.0122], ["N", 0.5027, 0.3321, 0.0135], ["N", 0.6694, 0.6659, 0.0133], ["N", 0.8374, 0.9997, 0.0128], ["N", 0.6678, 0.162, 0.0143], ["N", 0.8337, 0.4988, 0.0137], ["N", 0.9989, 0.8331, 0.014], ["N", 0.0039, 0.3308, 0.0132], ["Ga", 0.1662, 0.6652, 0.0534], ["Ga", 0.3353, 0.0013, 0.0544], ["Ga", 0.1669, 0.1671, 0.0532], ["Ga", 0.3335, 0.4997, 0.0532], ["Ga", 0.5008, 0.833, 0.0531], ["Ga", 0.5001, 0.3333, 0.0538], ["Ga", 0.6671, 0.6667, 0.0535], ["Ga", 0.8339, 0.9998, 0.0533], ["Ga", 0.6668, 0.1657, 0.0542], ["Ga", 0.8341, 0.5005, 0.0538], ["Ga", 0.9989, 0.8334, 0.0541], ["Ga", 0.001, 0.3332, 0.0534], ["N", 0.0, 0.5, 0.0668], ["N", 0.1667, 0.8333, 0.0668], ["N", 0.0, 0.0, 0.0668], ["N", 0.1667, 0.3333, 0.0668], ["N", 0.3333, 0.6667, 0.0668], ["N", 0.3333, 0.1667, 0.0668], ["N", 0.5, 0.5, 0.0668], ["N", 0.6667, 0.8333, 0.0668], ["N", 0.5, 0.0, 0.0668], ["N", 0.6667, 0.3333, 0.0668], ["N", 0.8333, 0.6667, 0.0668], ["N", 0.8333, 0.1667, 0.0668], ["Ga", 0.0, 0.5, 0.1072], ["Ga", 0.1667, 0.8333, 0.1072], ["Ga", 0.0, 0.0, 0.1072], ["Ga", 0.1667, 0.3333, 0.1072], ["Ga", 0.3333, 0.6667, 0.1072], ["Ga", 0.3333, 0.1667, 0.1072], ["Ga", 0.5, 0.5, 0.1072], ["Ga", 0.6667, 0.8333, 0.1072], ["Ga", 0.5, 0.0, 0.1072], ["Ga", 0.6667, 0.3333, 0.1072], ["Ga", 0.8333, 0.6667, 0.1072], ["Ga", 0.8333, 0.1667, 0.1072], ["N", 0.1667, 0.6667, 0.1204], ["N", 0.3333, 1.0, 0.1204], ["N", 0.1667, 0.1667, 0.1204], ["N", 0.3333, 0.5, 0.1204], ["N", 0.5, 0.8333, 0.1204], ["N", 0.5, 0.3333, 0.1204], ["N", 0.6667, 0.6667, 0.1204], ["N", 0.8333, 1.0, 0.1204], ["N", 0.6667, 0.1667, 0.1204], ["N", 0.8333, 0.5, 0.1204], ["N", 0.0, 0.8333, 0.1204], ["N", 1.0, 0.3333, 0.1204], ["Ga", 0.1667, 0.6667, 0.1608], ["Ga", 0.3333, 1.0, 0.1608], ["Ga", 0.1667, 0.1667, 0.1608], ["Ga", 0.3333, 0.5, 0.1608], ["Ga", 0.5, 0.8333, 0.1608], ["Ga", 0.5, 0.3333, 0.1608], ["Ga", 0.6667, 0.6667, 0.1608], ["Ga", 0.8333, 1.0, 0.1608], ["Ga", 0.6667, 0.1667, 0.1608], ["Ga", 0.8333, 0.5, 0.1608], ["Ga", 0.0, 0.8333, 0.1608], ["Ga", 1.0, 0.3333, 0.1608], ["N", 0.0, 0.5, 0.1741], ["N", 0.1667, 0.8333, 0.1741], ["N", 0.0, 0.0, 0.1741], ["N", 0.1667, 0.3333, 0.1741], ["N", 0.3333, 0.6667, 0.1741], ["N", 0.3333, 0.1667, 0.1741], ["N", 0.5, 0.5, 0.1741], ["N", 0.6667, 0.8333, 0.1741], ["N", 0.5, 0.0, 0.1741], ["N", 0.6667, 0.3333, 0.1741], ["N", 0.8333, 0.6667, 0.1741], ["N", 0.8333, 0.1667, 0.1741], ["Ga", 0.0, 0.5, 0.2145], ["Ga", 0.1667, 0.8333, 0.2145], ["Ga", 0.0, 0.0, 0.2145], ["Ga", 0.1667, 0.3333, 0.2145], ["Ga", 0.3333, 0.6667, 0.2145], ["Ga", 0.3333, 0.1667, 0.2145], ["Ga", 0.5, 0.5, 0.2145], ["Ga", 0.6667, 0.8333, 0.2145], ["Ga", 0.5, 0.0, 0.2145], ["Ga", 0.6667, 0.3333, 0.2145], ["Ga", 0.8333, 0.6667, 0.2145], ["Ga", 0.8333, 0.1667, 0.2145], ["N", 0.1667, 0.6667, 0.2277], ["N", 0.3333, 1.0, 0.2277], ["N", 0.1667, 0.1667, 0.2277], ["N", 0.3333, 0.5, 0.2277], ["N", 0.5, 0.8333, 0.2277], ["N", 0.5, 0.3333, 0.2277], ["N", 0.6667, 0.6667, 0.2277], ["N", 0.8333, 1.0, 0.2277], ["N", 0.6667, 0.1667, 0.2277], ["N", 0.8333, 0.5, 0.2277], ["N", 0.0, 0.8333, 0.2277], ["N", 1.0, 0.3333, 0.2277], ["H", 0.3333, 1.0, 0.2487], ["H", 0.1667, 0.1667, 0.2487], ["H", 0.3333, 0.5, 0.2487], ["H", 0.5, 0.8333, 0.2487], ["H", 0.6667, 0.6667, 0.2487], ["H", 0.6667, 0.1667, 0.2487], ["H", 0.8333, 0.5, 0.2487], ["H", 0.0, 0.8333, 0.2487], ["H", 1.0, 0.3333, 0.2487], ["O", 0.869, 0.8261, 0.8505], ["O", 0.1504, 0.4002, 0.8431], ["La", 0.4456, 0.0886, 0.7144], ["La", 0.6158, 0.9806, 0.6491], ["O", 0.5974, 0.6866, 0.784], ["La", 0.9545, 0.7142, 0.879], ["O", 0.1756, 0.4444, 0.9019], ["O", 0.8919, 0.963, 0.7076], ["O", 0.8593, 0.7961, 0.795], ["O", 0.5961, 0.3374, 0.7193], ["O", 0.8797, 0.9715, 0.9121], ["Nb", 0.6916, 0.7432, 0.8156], ["O", 0.6767, 0.308, 0.9644], ["O", 0.9567, 0.5205, 0.6611], ["O", 0.4864, 0.7583, 0.6722], ["O", 0.8403, 0.6675, 0.9614], ["O", 0.9727, 0.6376, 0.8269], ["O", 0.2848, 0.5944, 0.7138], ["O", 0.9775, 0.4755, 0.9618], ["Nb", 0.1472, 0.6164, 0.6407], ["O", 0.1089, 0.1159, 0.8538], ["O", 0.5991, 0.2399, 0.9143], ["O", 0.7464, 0.3054, 0.8251], ["O", 0.1831, 0.9, 0.8594], ["O", 0.1566, 0.6869, 0.8954], ["La", 0.7911, 0.7788, 0.7465], ["O", 0.0257, 0.8306, 0.9223], ["La", 0.3078, 0.1356, 0.8768], ["La", 0.7131, 0.1071, 0.7951], ["Nb", 0.6611, 0.1525, 0.9425], ["O", 0.4766, 0.0293, 0.8639], ["O", 0.4744, 0.4431, 0.8992], ["O", 0.6767, 0.5417, 0.8231], ["La", 0.8217, 0.1424, 0.7151], ["O", 0.5516, 0.511, 0.6133], ["O", 0.4479, 0.9835, 0.617], ["O", 0.1524, 0.0083, 0.6605], ["Nb", 0.837, 0.3462, 0.6397], ["Nb", 0.0363, 0.2113, 0.8348], ["O", 0.2396, 0.1447, 0.7133], ["O", 0.7659, 0.2229, 0.6692], ["O", 0.3332, 0.1507, 0.9623], ["Nb", 0.5657, 0.4888, 0.865], ["O", 0.2954, 0.1236, 0.6181], ["La", 0.4344, 0.5675, 0.6401], ["La", 0.3695, 0.5307, 0.935], ["O", 0.3339, 0.8497, 0.7233], ["O", 0.0664, 0.8433, 0.7074], ["La", 0.7191, 0.2473, 0.8736], ["O", 0.0347, 0.9763, 0.7568], ["La", 0.1257, 0.6714, 0.9433], ["Nb", 0.8079, 0.4911, 0.8144], ["Nb", 0.7635, 0.4054, 0.7372], ["O", 0.5767, 0.6594, 0.8527], ["Nb", 0.8494, 0.828, 0.9385], ["Nb", 0.2891, 0.9657, 0.6401], ["La", 0.2394, 0.3679, 0.7023], ["O", 0.6266, 0.8273, 0.6185], ["Nb", 0.0129, 0.1207, 0.7684], ["O", 0.1583, 0.8047, 0.616], ["La", 0.0068, 0.2003, 0.9301], ["O", 0.5153, 0.4934, 0.9622], ["O", 0.9426, 0.2155, 0.7991], ["O", 0.4574, 0.3215, 0.8482], ["O", 0.5802, 0.7509, 0.7289], ["O", 0.004, 0.4808, 0.6137], ["O", 0.0196, 0.0573, 0.6171], ["O", 0.6989, 0.3502, 0.6193], ["O", 0.1821, 0.8698, 0.9669], ["O", 0.5921, 0.9899, 0.7026], ["O", 0.7542, 0.1272, 0.9103], ["La", 0.0863, 0.6459, 0.7074], ["O", 0.8698, 0.1452, 0.8543], ["O", 0.7435, 0.6994, 0.9095], ["O", 0.2875, 0.6999, 0.8536], ["O", 0.5195, 0.0052, 0.9611], ["O", 0.8282, 0.1915, 0.6183], ["O", 0.8228, 0.1646, 0.9624], ["O", 0.3231, 0.6692, 0.9617], ["O", 0.2978, 0.6508, 0.6152], ["O", 0.1835, 0.3454, 0.9601], ["O", 0.8478, 0.6001, 0.7299], ["O", 0.9064, 0.3953, 0.7185], ["O", 0.688, 0.9095, 0.8232], ["O", 0.3057, 0.9666, 0.9121], ["La", 0.6622, 0.465, 0.9336], ["Nb", 0.0745, 0.0044, 0.6979], ["O", 0.0684, 0.2473, 0.7393], ["O", 0.8032, 0.4659, 0.7769], ["O", 0.4245, 0.0412, 0.6673], ["O", 0.1134, 0.1372, 0.8028], ["O", 0.4717, 0.8163, 0.897], ["Nb", 0.2029, 0.0108, 0.9393], ["La", 0.0641, 0.9098, 0.8205], ["La", 0.7184, 0.8958, 0.8773], ["O", 0.3275, 0.3351, 0.6623], ["O", 0.1845, 0.1383, 0.9153], ["O", 0.6942, 0.1984, 0.7509], ["O", 0.7133, 0.8321, 0.9615], ["O", 0.8158, 0.0222, 0.7614], ["Nb", 0.1446, 0.5281, 0.8716], ["O", 0.2026, 0.3378, 0.6159], ["O", 0.7257, 0.4827, 0.8767], ["O", 0.0605, 0.1797, 0.6739], ["Nb", 0.1635, 0.1888, 0.6409], ["Nb", 0.453, 0.7766, 0.7099], ["Nb", 0.3478, 0.8549, 0.8797], ["O", 0.1942, 0.5122, 0.6623], ["O", 0.9563, 0.4595, 0.8715], ["O", 0.2109, 0.7774, 0.6641], ["O", 0.018, 0.0007, 0.9605]]}, "structure_after_r2scan": {"lattice_angstrom": [[9.567, 5.524, 0.0], [-9.567, 5.524, 0.0], [0.0, 0.0, 48.443]], "sites_fractional": [["Ga", 0.0022, 0.4976, 0.5763], ["Ga", 0.165, 0.8298, 0.5787], ["Ga", 0.0013, 0.0088, 0.5815], ["Ga", 0.1713, 0.3353, 0.579], ["Ga", 0.3315, 0.6675, 0.5778], ["Ga", 0.3301, 0.1627, 0.5798], ["Ga", 0.506, 0.4997, 0.5779], ["Ga", 0.6627, 0.8338, 0.5815], ["Ga", 0.494, 0.9975, 0.5788], ["Ga", 0.665, 0.334, 0.5815], ["Ga", 0.8294, 0.6671, 0.5735], ["Ga", 0.8342, 0.1691, 0.5804], ["N", 0.1647, 0.6659, 0.5644], ["N", 0.3286, 0.9977, 0.5654], ["N", 0.1685, 0.1676, 0.5656], ["N", 0.3376, 0.5024, 0.5657], ["N", 0.4979, 0.8341, 0.5657], ["N", 0.4989, 0.3272, 0.5664], ["N", 0.668, 0.6731, 0.5645], ["N", 0.8318, 0.0009, 0.5674], ["N", 0.6646, 0.1672, 0.5672], ["N", 0.832, 0.4997, 0.5662], ["N", 0.9989, 0.837, 0.5676], ["N", 0.002, 0.3302, 0.5653], ["Ga", 0.1672, 0.6671, 0.5248], ["Ga", 0.3333, 0.0004, 0.5255], ["Ga", 0.1672, 0.1669, 0.5258], ["Ga", 0.3336, 0.5001, 0.5256], ["Ga", 0.5002, 0.8337, 0.5257], ["Ga", 0.4996, 0.3315, 0.526], ["Ga", 0.6656, 0.6683, 0.5247], ["Ga", 0.8329, 0.9999, 0.5268], ["Ga", 0.6665, 0.1667, 0.5264], ["Ga", 0.8324, 0.4984, 0.5251], ["Ga", 0.0014, 0.836, 0.5257], ["Ga", 0.0004, 0.3315, 0.5254], ["N", 0.0, 0.5, 0.5124], ["N", 0.1667, 0.8333, 0.5124], ["N", 0.0, 0.0, 0.5124], ["N", 0.1667, 0.3333, 0.5124], ["N", 0.3333, 0.6667, 0.5124], ["N", 0.3333, 0.1667, 0.5124], ["N", 0.5, 0.5, 0.5124], ["N", 0.6667, 0.8333, 0.5124], ["N", 0.5, 0.0, 0.5124], ["N", 0.6667, 0.3333, 0.5124], ["N", 0.8333, 0.6667, 0.5124], ["N", 0.8333, 0.1667, 0.5124], ["Ga", 0.0, 0.5, 0.472], ["Ga", 0.1667, 0.8333, 0.472], ["Ga", 0.0, 0.0, 0.472], ["Ga", 0.1667, 0.3333, 0.472], ["Ga", 0.3333, 0.6667, 0.472], ["Ga", 0.3333, 0.1667, 0.472], ["Ga", 0.5, 0.5, 0.472], ["Ga", 0.6667, 0.8333, 0.472], ["Ga", 0.5, 0.0, 0.472], ["Ga", 0.6667, 0.3333, 0.472], ["Ga", 0.8333, 0.6667, 0.472], ["Ga", 0.8333, 0.1667, 0.472], ["N", 0.1667, 0.6667, 0.4587], ["N", 0.3333, 1.0, 0.4587], ["N", 0.1667, 0.1667, 0.4587], ["N", 0.3333, 0.5, 0.4587], ["N", 0.5, 0.8333, 0.4587], ["N", 0.5, 0.3333, 0.4587], ["N", 0.6667, 0.6667, 0.4587], ["N", 0.8333, 1.0, 0.4587], ["N", 0.6667, 0.1667, 0.4587], ["N", 0.8333, 0.5, 0.4587], ["N", 0.0, 0.8333, 0.4587], ["N", 1.0, 0.3333, 0.4587], ["Ga", 0.1667, 0.6667, 0.4183], ["Ga", 0.3333, 1.0, 0.4183], ["Ga", 0.1667, 0.1667, 0.4183], ["Ga", 0.3333, 0.5, 0.4183], ["Ga", 0.5, 0.8333, 0.4183], ["Ga", 0.5, 0.3333, 0.4183], ["Ga", 0.6667, 0.6667, 0.4183], ["Ga", 0.8333, 1.0, 0.4183], ["Ga", 0.6667, 0.1667, 0.4183], ["Ga", 0.8333, 0.5, 0.4183], ["Ga", 0.0, 0.8333, 0.4183], ["Ga", 1.0, 0.3333, 0.4183], ["N", 0.0, 0.5, 0.4051], ["N", 0.1667, 0.8333, 0.4051], ["N", 0.0, 0.0, 0.4051], ["N", 0.1667, 0.3333, 0.4051], ["N", 0.3333, 0.6667, 0.4051], ["N", 0.3333, 0.1667, 0.4051], ["N", 0.5, 0.5, 0.4051], ["N", 0.6667, 0.8333, 0.4051], ["N", 0.5, 0.0, 0.4051], ["N", 0.6667, 0.3333, 0.4051], ["N", 0.8333, 0.6667, 0.4051], ["N", 0.8333, 0.1667, 0.4051], ["Ga", 0.0, 0.5, 0.3647], ["Ga", 0.1667, 0.8333, 0.3647], ["Ga", 0.0, 0.0, 0.3647], ["Ga", 0.1667, 0.3333, 0.3647], ["Ga", 0.3333, 0.6667, 0.3647], ["Ga", 0.3333, 0.1667, 0.3647], ["Ga", 0.5, 0.5, 0.3647], ["Ga", 0.6667, 0.8333, 0.3647], ["Ga", 0.5, 0.0, 0.3647], ["Ga", 0.6667, 0.3333, 0.3647], ["Ga", 0.8333, 0.6667, 0.3647], ["Ga", 0.8333, 0.1667, 0.3647], ["N", 0.1667, 0.6667, 0.3515], ["N", 0.3333, 1.0, 0.3515], ["N", 0.1667, 0.1667, 0.3515], ["N", 0.3333, 0.5, 0.3515], ["N", 0.5, 0.8333, 0.3515], ["N", 0.5, 0.3333, 0.3515], ["N", 0.6667, 0.6667, 0.3515], ["N", 0.8333, 1.0, 0.3515], ["N", 0.6667, 0.1667, 0.3515], ["N", 0.8333, 0.5, 0.3515], ["N", 0.0, 0.8333, 0.3515], ["N", 1.0, 0.3333, 0.3515], ["H", 0.3333, 1.0, 0.3305], ["H", 0.1667, 0.1667, 0.3305], ["H", 0.3333, 0.5, 0.3305], ["H", 0.5, 0.8333, 0.3305], ["H", 0.6667, 0.6667, 0.3305], ["H", 0.6667, 0.1667, 0.3305], ["H", 0.8333, 0.5, 0.3305], ["H", 0.0, 0.8333, 0.3305], ["H", 1.0, 0.3333, 0.3305], ["Ga", 0.9957, 0.4938, 0.9989], ["Ga", 0.1692, 0.8394, 0.0032], ["Ga", 0.0035, 0.0016, 0.9994], ["Ga", 0.1676, 0.3333, 0.9995], ["Ga", 0.334, 0.6683, 0.9994], ["Ga", 0.3362, 0.1669, 0.0003], ["Ga", 0.5038, 0.4998, 0.0006], ["Ga", 0.6721, 0.8333, 0.9991], ["Ga", 0.5018, 0.9994, 0.9995], ["Ga", 0.6694, 0.3314, 0.002], ["Ga", 0.8345, 0.6662, 0.9993], ["Ga", 0.8339, 0.167, 0.0005], ["N", 0.1652, 0.6663, 0.0127], ["N", 0.3401, 0.0031, 0.0142], ["N", 0.169, 0.1671, 0.013], ["N", 0.3355, 0.5011, 0.0127], ["N", 0.5043, 0.8338, 0.0121], ["N", 0.5021, 0.3324, 0.0135], ["N", 0.6691, 0.667, 0.0134], ["N", 0.8369, 0.0015, 0.0128], ["N", 0.667, 0.1639, 0.0141], ["N", 0.834, 0.5007, 0.0134], ["N", 0.9983, 0.8341, 0.0137], ["N", 0.001, 0.3321, 0.0134], ["Ga", 0.1662, 0.6657, 0.0532], ["Ga", 0.3352, 0.0012, 0.054], ["Ga", 0.1666, 0.1667, 0.0533], ["Ga", 0.3334, 0.5, 0.0531], ["Ga", 0.5009, 0.8335, 0.0529], ["Ga", 0.5, 0.3332, 0.0537], ["Ga", 0.6673, 0.6669, 0.0534], ["Ga", 0.834, 0.0002, 0.0531], ["Ga", 0.6666, 0.1658, 0.0539], ["Ga", 0.8341, 0.5009, 0.0535], ["Ga", 0.9987, 0.8334, 0.0537], ["Ga", 0.0003, 0.3334, 0.0534], ["N", 0.0, 0.5, 0.0668], ["N", 0.1667, 0.8333, 0.0668], ["N", 0.0, 0.0, 0.0668], ["N", 0.1667, 0.3333, 0.0668], ["N", 0.3333, 0.6667, 0.0668], ["N", 0.3333, 0.1667, 0.0668], ["N", 0.5, 0.5, 0.0668], ["N", 0.6667, 0.8333, 0.0668], ["N", 0.5, 0.0, 0.0668], ["N", 0.6667, 0.3333, 0.0668], ["N", 0.8333, 0.6667, 0.0668], ["N", 0.8333, 0.1667, 0.0668], ["Ga", 0.0, 0.5, 0.1072], ["Ga", 0.1667, 0.8333, 0.1072], ["Ga", 0.0, 0.0, 0.1072], ["Ga", 0.1667, 0.3333, 0.1072], ["Ga", 0.3333, 0.6667, 0.1072], ["Ga", 0.3333, 0.1667, 0.1072], ["Ga", 0.5, 0.5, 0.1072], ["Ga", 0.6667, 0.8333, 0.1072], ["Ga", 0.5, 0.0, 0.1072], ["Ga", 0.6667, 0.3333, 0.1072], ["Ga", 0.8333, 0.6667, 0.1072], ["Ga", 0.8333, 0.1667, 0.1072], ["N", 0.1667, 0.6667, 0.1204], ["N", 0.3333, 1.0, 0.1204], ["N", 0.1667, 0.1667, 0.1204], ["N", 0.3333, 0.5, 0.1204], ["N", 0.5, 0.8333, 0.1204], ["N", 0.5, 0.3333, 0.1204], ["N", 0.6667, 0.6667, 0.1204], ["N", 0.8333, 1.0, 0.1204], ["N", 0.6667, 0.1667, 0.1204], ["N", 0.8333, 0.5, 0.1204], ["N", 0.0, 0.8333, 0.1204], ["N", 1.0, 0.3333, 0.1204], ["Ga", 0.1667, 0.6667, 0.1608], ["Ga", 0.3333, 1.0, 0.1608], ["Ga", 0.1667, 0.1667, 0.1608], ["Ga", 0.3333, 0.5, 0.1608], ["Ga", 0.5, 0.8333, 0.1608], ["Ga", 0.5, 0.3333, 0.1608], ["Ga", 0.6667, 0.6667, 0.1608], ["Ga", 0.8333, 1.0, 0.1608], ["Ga", 0.6667, 0.1667, 0.1608], ["Ga", 0.8333, 0.5, 0.1608], ["Ga", 0.0, 0.8333, 0.1608], ["Ga", 1.0, 0.3333, 0.1608], ["N", 0.0, 0.5, 0.1741], ["N", 0.1667, 0.8333, 0.1741], ["N", 0.0, 0.0, 0.1741], ["N", 0.1667, 0.3333, 0.1741], ["N", 0.3333, 0.6667, 0.1741], ["N", 0.3333, 0.1667, 0.1741], ["N", 0.5, 0.5, 0.1741], ["N", 0.6667, 0.8333, 0.1741], ["N", 0.5, 0.0, 0.1741], ["N", 0.6667, 0.3333, 0.1741], ["N", 0.8333, 0.6667, 0.1741], ["N", 0.8333, 0.1667, 0.1741], ["Ga", 0.0, 0.5, 0.2145], ["Ga", 0.1667, 0.8333, 0.2145], ["Ga", 0.0, 0.0, 0.2145], ["Ga", 0.1667, 0.3333, 0.2145], ["Ga", 0.3333, 0.6667, 0.2145], ["Ga", 0.3333, 0.1667, 0.2145], ["Ga", 0.5, 0.5, 0.2145], ["Ga", 0.6667, 0.8333, 0.2145], ["Ga", 0.5, 0.0, 0.2145], ["Ga", 0.6667, 0.3333, 0.2145], ["Ga", 0.8333, 0.6667, 0.2145], ["Ga", 0.8333, 0.1667, 0.2145], ["N", 0.1667, 0.6667, 0.2277], ["N", 0.3333, 1.0, 0.2277], ["N", 0.1667, 0.1667, 0.2277], ["N", 0.3333, 0.5, 0.2277], ["N", 0.5, 0.8333, 0.2277], ["N", 0.5, 0.3333, 0.2277], ["N", 0.6667, 0.6667, 0.2277], ["N", 0.8333, 1.0, 0.2277], ["N", 0.6667, 0.1667, 0.2277], ["N", 0.8333, 0.5, 0.2277], ["N", 0.0, 0.8333, 0.2277], ["N", 1.0, 0.3333, 0.2277], ["H", 0.3333, 1.0, 0.2487], ["H", 0.1667, 0.1667, 0.2487], ["H", 0.3333, 0.5, 0.2487], ["H", 0.5, 0.8333, 0.2487], ["H", 0.6667, 0.6667, 0.2487], ["H", 0.6667, 0.1667, 0.2487], ["H", 0.8333, 0.5, 0.2487], ["H", 0.0, 0.8333, 0.2487], ["H", 1.0, 0.3333, 0.2487], ["O", 0.8576, 0.8258, 0.8487], ["O", 0.1397, 0.4102, 0.8444], ["La", 0.4857, 0.1025, 0.7145], ["La", 0.6302, 0.986, 0.649], ["O", 0.544, 0.6672, 0.7854], ["La", 0.9446, 0.7166, 0.8781], ["O", 0.163, 0.4629, 0.9033], ["O", 0.9297, 0.9731, 0.7099], ["O", 0.8223, 0.7549, 0.7923], ["O", 0.6324, 0.3549, 0.7123], ["O", 0.866, 0.9752, 0.9121], ["Nb", 0.6591, 0.7307, 0.8129], ["O", 0.6794, 0.3168, 0.9639], ["O", 0.9656, 0.5281, 0.6605], ["O", 0.5068, 0.7616, 0.6723], ["O", 0.8366, 0.67, 0.9608], ["O", 0.9554, 0.6371, 0.8233], ["O", 0.317, 0.6035, 0.715], ["O", 0.9854, 0.4853, 0.9615], ["Nb", 0.1533, 0.6209, 0.6412], ["O", 0.0715, 0.1244, 0.8588], ["O", 0.5897, 0.2441, 0.9142], ["O", 0.7363, 0.3223, 0.8212], ["O", 0.1638, 0.9055, 0.8563], ["O", 0.1582, 0.7082, 0.894], ["La", 0.8283, 0.7852, 0.7439], ["O", 0.0217, 0.8382, 0.9215], ["La", 0.2818, 0.1381, 0.8744], ["La", 0.7206, 0.1172, 0.7944], ["Nb", 0.6593, 0.163, 0.9416], ["O", 0.4565, 0.0537, 0.8605], ["O", 0.4674, 0.4591, 0.9], ["O", 0.6519, 0.538, 0.8238], ["La", 0.8542, 0.1538, 0.7138], ["O", 0.5624, 0.5175, 0.6129], ["O", 0.4584, 0.9862, 0.6166], ["O", 0.1731, 0.017, 0.6614], ["Nb", 0.8446, 0.3522, 0.6395], ["Nb", 0.0249, 0.2234, 0.835], ["O", 0.2741, 0.1617, 0.7147], ["O", 0.7828, 0.2315, 0.6693], ["O", 0.3273, 0.1521, 0.9625], ["Nb", 0.5502, 0.4991, 0.8649], ["O", 0.3077, 0.1295, 0.6184], ["La", 0.4454, 0.574, 0.64], ["La", 0.3483, 0.508, 0.9369], ["O", 0.3751, 0.8624, 0.7249], ["O", 0.1118, 0.8651, 0.712], ["La", 0.7031, 0.2572, 0.8716], ["O", 0.0447, 0.9765, 0.7652], ["La", 0.1324, 0.6781, 0.9418], ["Nb", 0.7872, 0.5029, 0.8096], ["Nb", 0.7876, 0.416, 0.7335], ["O", 0.5637, 0.6713, 0.8519], ["Nb", 0.8457, 0.8322, 0.938], ["Nb", 0.3045, 0.9704, 0.6402], ["La", 0.2611, 0.3774, 0.7034], ["O", 0.6334, 0.8278, 0.6182], ["Nb", 0.0232, 0.1322, 0.7703], ["O", 0.167, 0.8097, 0.6165], ["La", 0.9944, 0.204, 0.9292], ["O", 0.512, 0.4924, 0.9628], ["O", 0.9541, 0.2362, 0.7963], ["O", 0.4274, 0.3359, 0.8486], ["O", 0.6162, 0.7576, 0.7284], ["O", 0.0116, 0.4822, 0.6138], ["O", 0.0294, 0.0585, 0.6181], ["O", 0.7028, 0.3527, 0.6196], ["O", 0.1794, 0.8718, 0.9659], ["O", 0.6251, 0.9949, 0.7012], ["O", 0.7678, 0.1616, 0.9091], ["La", 0.1195, 0.6559, 0.7084], ["O", 0.8407, 0.1547, 0.8483], ["O", 0.7438, 0.703, 0.9089], ["O", 0.2821, 0.7119, 0.8524], ["O", 0.5201, 0.0134, 0.9606], ["O", 0.832, 0.1939, 0.6181], ["O", 0.8179, 0.1666, 0.9623], ["O", 0.3244, 0.6698, 0.9616], ["O", 0.304, 0.6519, 0.6155], ["O", 0.1672, 0.3347, 0.9617], ["O", 0.8884, 0.6133, 0.7265], ["O", 0.9436, 0.4054, 0.7194], ["O", 0.6858, 0.9142, 0.8183], ["O", 0.2989, 0.98, 0.91], ["La", 0.6566, 0.4716, 0.9322], ["Nb", 0.1119, 0.018, 0.6994], ["O", 0.0943, 0.2512, 0.74], ["O", 0.772, 0.4703, 0.7715], ["O", 0.441, 0.0416, 0.6673], ["O", 0.107, 0.1438, 0.8072], ["O", 0.4864, 0.8607, 0.8917], ["Nb", 0.198, 0.017, 0.9384], ["La", 0.0385, 0.897, 0.817], ["La", 0.7258, 0.9101, 0.8734], ["O", 0.3408, 0.3408, 0.6616], ["O", 0.1806, 0.1495, 0.916], ["O", 0.7031, 0.2062, 0.7464], ["O", 0.7124, 0.8342, 0.9619], ["O", 0.8325, 0.0344, 0.7604], ["Nb", 0.1376, 0.5434, 0.8716], ["O", 0.2078, 0.3412, 0.6164], ["O", 0.7055, 0.4824, 0.8765], ["O", 0.0786, 0.1869, 0.6751], ["Nb", 0.1762, 0.1944, 0.6415], ["Nb", 0.4867, 0.7851, 0.7105], ["Nb", 0.3437, 0.8741, 0.8765], ["O", 0.2045, 0.5234, 0.6641], ["O", 0.9496, 0.4802, 0.8717], ["O", 0.2238, 0.7855, 0.6642], ["O", 0.0124, 0.0005, 0.9603]]}, "definitions": "The barrier for holes is the channel's valence edge less the insulator's, and that for electrons is the insulator's conduction edge less the channel's. By our own rule, the glass's valence edge passes over one filled level for every 20 anions, which in oxides usually puts it 0.2 to 0.7 eV under the highest, and with nitrogen can put it further. Its conduction edge passes over up to as many empty levels that are spread over fewer than ten atoms.", "run_times": ["r²SCAN and HSE06 on the channel's crystal (4 atoms): 11 s on 16 vCPUs (Intel Xeon).", "melt, quench and vibrations of the glass with PET-MAD, 6 runs (96 atoms): 1,830 to 2,358 s each on 4 vCPUs (AMD EPYC).", "r²SCAN relaxation of the glass in the DFT code, 6 runs (96 atoms): 200 to 916 s each on 16 vCPUs (AMD EPYC).", "levels of the glass in the DFT code, once with HSE06 and twice with dielectric-dependent PBE0, 6 runs (96 atoms): 263 to 400 s each on 16 vCPUs (AMD EPYC, Intel Xeon).", "melt and quench of the insulator on the channel with PET-MAD, 10 runs (279 atoms): 1,415 to 2,935 s each on 16 vCPUs (AMD EPYC).", "r²SCAN relaxation of the stack in the DFT code, 10 runs (369 atoms): 418 to 813 s each on 16 vCPUs (AMD EPYC)."]}